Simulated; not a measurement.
{"formula": "K2HfCl6", "space_group": "P2_1/c", "property": "effective masses", "method": {"name": "r²SCAN+rVV10 without spin–orbit coupling or phonons, as the bare bands' conductivity masses, averaged over each edge's carriers at 300 K", "program": "The DFT code and BoltzTraP2 26.3.1"}, "notes": ["A carrier's mass is the harmonic mean over directions.", "The distance to the next band is the least at one k-point, among the states within 0.1 eV of the edge.", "The remaining notes are on the crystal's structure and ground state.", "The gap of a halide in r²SCAN+rVV10 is typically 25 to 35% too narrow, by our tests."], "caution": "Some of these results are doubtful; see the notes after them.", "values": {"electron_mass_mₑ": 3.7, "electron_masses_by_direction_mₑ": {"normal to the ab plane": 3.0, "along b": 4.1, "along a": 4.4}, "electron_density_of_states_mass_mₑ": 4.1, "effective_density_of_conduction_states_at_300_K_per_cm3": 2.1e+20, "conduction_bottom_at": "Γ", "distance_to_the_next_conduction_band_eV": 0.0, "hole_mass_mₑ": 4.9, "hole_masses_by_direction_mₑ": {"at 11° from the normal to the ab plane": 3.5, "at 11° from a": 6.1, "along b": 6.2}, "hole_density_of_states_mass_mₑ": 11, "effective_density_of_valence_states_at_300_K_per_cm3": 9.7e+20, "valence_top_at": "Γ", "distance_to_the_next_valence_band_eV": 0.0}, "structure": {"cell": {"a": 6.963, "b": 7.142, "c": 12.031, "beta": 124.7}, "sites": [["K", "4e", 0.2665, 0.055, 0.7512], ["Hf", "2a", 0, 0, 0], ["Cl", "4e", 0.1796, 0.0054, 0.2437], ["Cl", "4e", 0.2259, 0.7183, 0.0292], ["Cl", "4e", 0.3173, 0.1977, 0.0335]], "relaxed_in": "r²SCAN+rVV10", "starting_structure": "a calculated one from the Alexandria database"}, "ground_state": {"method": "r²SCAN+rVV10", "program": "dft", "energy_above_hull_meV_per_atom": 0, "magnetic_order": "none"}, "notes_on_the_results": {"on_the_method": {"known_error": "We have no test on bands as narrow as its electrons' and holes', whose masses depend strongly on the functional, and whose real carriers often hop as small polarons."}}, "run_times": {"this_property": ["r²SCAN+rVV10 single point with band energies, 5 runs (18 atoms, 24 k-points): from 11 s (bands at 39 k-points) to 71 s (bands at 320 k-points) on 16 vCPUs, summing to 3.4 min.", "r²SCAN+rVV10 single point with band energies (18 atoms, 24 k-points, bands at 1 k-point): 9 s on 4 vCPUs (AMD EPYC).", "BoltzTraP2, band interpolation and Boltzmann transport (18 atoms, 18 bands, 525 irreducible k-points): 8 s on 4 vCPUs (Intel Xeon).", "Together these used 55 vCPU-minutes."]}}